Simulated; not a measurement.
{"title": "CF₃• breaking the Si–O back bond of (*O)₂SiF₂, from the Si side, on α-cristobalite SiO₂(101) with 4.9 F per nm² (after 1 HF)", "sort": "a radical's attack on a back bond", "process": "chemical etching, by neutral molecules or atoms in a vacuum, with no ions, light or solvent", "equation": "(*O)₂SiF₂ + CF₃(g) → (*O)SiF₂(CF₃) + *O•", "notation": "A star marks an atom that is bound to the rest of the solid, a dot a dangling bond, and (g) one molecule or atom in the gas.", "surface": "α-cristobalite SiO₂(101) with 4.9 F per nm². The surface had already been through (*O)₃SiF + HF(g) → (*O)₂SiF₂ + *OH. Each earlier step gave the lowest such product that a search found, whatever its barrier.", "molecules": ["CF₃, trifluoromethyl radical"], "series": [{"series": "A radical breaks one of a surface atom's bonds (the surface: α-cristobalite SiO₂(101) with 4.9 F per nm²; the site: 1; the bond: to *O (a back bond); the atom's end groups: F₂; the atom's bonds to the solid: 2; the atom that the radical attacks: the reacting one; the earlier steps: 1 × HF)", "what_changes": "the etchant", "here": "CF₃"}, {"series": "A radical breaks one of a surface atom's bonds (the etchant: CF₃; the surface: α-cristobalite SiO₂(101) with 4.9 F per nm²; the site: 1; the bond: to *O (a back bond); the atom's end groups: F₂; the atom's bonds to the solid: 2; the earlier steps: 1 × HF)", "what_changes": "the atom that the radical attacks", "here": "the reacting one"}, {"series": "A radical breaks one of a surface atom's bonds (the etchant: CF₃; the atom's end groups: F₂; the atom's bonds to the solid: 2; the atom that the radical attacks: the reacting one; the earlier steps: 1 × HF; the kind of bond: one to the solid)", "what_changes": "the surface and its site", "here": "α-cristobalite SiO₂(101) with 4.9 F per nm²; site 1; (*O)₂SiF₂; bond to *O (a back bond)"}, {"series": "A radical breaks one of a surface atom's bonds (the etchant: CF₃; the surface: α-cristobalite SiO₂(101) with 4.9 F per nm²; the site: 1; the atom's end groups at first: F; the atom that the radical attacks: the reacting one; the kind of bond: one to the solid; the earlier steps' gas: HF)", "what_changes": "the number of earlier steps on that atom", "here": "1, (*O)₂SiF₂, bond to *O (a back bond)"}], "method": {"slab": "The slab was cut from the bulk crystal, with two sheets of tetrahedra. Its lowest layers are held at the bulk's places, and their cut bonds are capped with H. Its top was annealed with the learned potential PET-MAD-S 1.6, and r²SCAN+rVV10 then chose among several forms. For this record DFT relaxed all but the 40 held atoms of the slab's 106 (Si₃₂H₉O₅₆F₉), in a periodic cell of 12.86 by 12.86 Å at 99° (1.63 nm²) that is 25 Å high. The cell's sides and the held atoms' places were set beforehand, with our DFT code, another plane-wave PAW code.", "dft": "Plane-wave PAW DFT in VASP 6.6.1, with a cutoff of 500 eV, the Γ point alone, Gaussian smearing of 0.01 eV and a dipole correction. Each gas is one molecule in a box, at the same cutoff. The PAW datasets are VASP's C_GW_new, F_GW_new, H_GW, O_GW_new and Si, whose projectors are applied in real space on slabs. Structures were converged on r²SCAN+rVV10's own forces, to 0.03 eV/Å unless a doubt says otherwise, by our optimiser, in which a learned potential only chooses the next point. Each energy is then a single point from a fresh start, with its total moment held at a whole number. Where a closed shell on a slab had orbitals that polarise easily, or a narrow gap, a start with opposed moments was tried too, and a triplet if that won, if the gap was narrow or, in r²SCAN+rVV10, if one atom had filled and empty levels close together. A molecule with a small gap was tried at other total moments. Other methods began from r²SCAN+rVV10's moments, and on a slab kept an open shell's total. The lowest state is given, and that search can miss a lower one. The values in HSE06-D3(BJ), rev-vdW-DF2 and RPBE are such single points on r²SCAN+rVV10's structures, and not those methods' own minima or saddles. RPBE has no dispersion term, so can put a state that dispersion binds, as it does a large adsorbed molecule, far too high. The values on a finer k-mesh are single points on the same structures. Short launches in RPBE start each run, seed its spins, and print the charges of r²SCAN+rVV10's orbitals, which they then hold still. Their energies and forces, of which VASP can warn, aren't used. HSE06's exact exchange is on VASP's coarser grid (PRECFOCK = Fast), which by an estimate puts about 1% of such cases off by 0.02 to 0.05 eV, or over 10% of a small value.", "search": "Paths were searched with the potential PET-MAD (PET-MAD-S 1.6, learned from r²SCAN without spin), with D3(BJ) added. From 2 choices of reacting atoms it relaxed 112 poses with the bonds half made, tried to climb from 19 of them to saddles, and drove the bonds from 26 other starts, and found 16 paths, repeats included. 2 of the lowest paths were then tried in DFT. The record gives one that runs downhill from the gas if there is one, and otherwise the lowest, preferring those without side reactions. Each saddle has a negative curvature in DFT, and was followed down on both sides. A lower path, or another reaction altogether, may exist. Any barrier between the gas and the path's start wasn't searched for in DFT. Beside those counts, a second search from 39 new starts, with another learned potential, offered DFT two further paths. The path that is given came from it. Paths that begin after some other reaction were refused. The lowest product was also sought by a second search, from new starts. Products with no other broken bond were also sought from every side of the bond. In a further try DFT led the etchant to the bond along 5 open lines, which PET-MAD had helped to choose. On a line, one of the etchant's atoms was held near points 0.2 Å apart while the rest relaxed roughly, and was then let go. Saddles were sought freely from the humps of any line that ended as asked. Of 5 starts, none gave the step's new bonds with no other change, and none took the etchant to another atom or bond.", "clusters": "A value “on a cluster” is the slab's in HSE06-D3(BJ), plus the named method's less HSE06-D3(BJ)'s on CH4F5O2Si2, which is cut from each structure around the reacting atoms, with H on its 4 cut bonds. A gas is its own cluster. Those runs are PySCF's, all-electron and scalar-relativistic (X2C), with density fitting and no counterpoise correction. The functionals are in x2c-TZVPPall with added diffuse functions, and the VV10 and rVV10 terms are evaluated on densities that were converged without them. Whatever the cluster leaves out, such as most of a molecule's binding by dispersion, stays the hybrid's. As a test of the cut, the change from r²SCAN+rVV10 to HSE06-D3(BJ) in the barrier differs by 0.01 eV between cluster and slab, or 0% of that value. In six steps of deposition, ωB97M-V's values on a cluster lay a mean 0.07 eV (6%) from its values on the whole slab in our DFT code, mostly binding more, and 0.19 eV (25%) for one adsorption.", "zero_point_terms": "They are harmonic, from the vibrations of 10 atoms at and around the reacting bonds, with all the others held. DFT's are from central differences of 0.03 Å, which soften the turning of an X–H, so that a free H₂'s or HF's reads up to about 200i cm⁻¹. "}, "known_errors": ["For five abstractions of H from silanes and germane by H or Br atoms in the gas, whose measured activation energies are 0.03 to 0.22 eV, r²SCAN+rVV10 and HSE06-D3(BJ) gave no barrier, and CCSD(T) on r²SCAN+rVV10's paths was 67% too low, so all missed our mark. The highest step of one atom's removal didn't predict the measured activation energies of eight whole etches of Si and SiO₂, and missed our mark. Three of those, all by halogens or their atoms, had a stage for which no path to a stable product was found, and the other five were off by 0.8 eV on average (about 80%). These checks, and any counts of repeated searches, are from calculations in our DFT code, another code. The quickest 26 of 28 steps that were searched afresh in both codes had the same sort of outcome, though in one a search found only a part of the path. Their r²SCAN+rVV10 barriers and other energies differed by a mean 0.018 eV (under 2%), and by at most 0.05 eV but for two reaction energies (0.13 and 0.28 eV), whose searches probably found different products. The other 2 weren't compared.", "In a random 44 steps with a whole barrier, a harder search from another seed moved that by a mean 0.04 eV (3%), and lowered no highest saddle by over 0.05 eV, but in two it found only a barrier 0.3 or 0.5 eV (5 or 48%) higher. Of eight with a partial or stray path, it lowered one by 1.05 eV (75% of those barriers' mean). Of 11 with no barrier, it gave a saddle in one. ", "Energies are electronic ones, extrapolated to no smearing, with no zero-point, thermal or entropy terms and no spin–orbit coupling. They hold for this slab and coverage, and the slab's size wasn't varied for this case.", "A surface that earlier steps prepared may not be in its lowest form. ", "A radical's barrier depends on the side from which it comes, and even a harder search can miss the best side. "], "doubts": ["Semilocal DFT spreads an unpaired electron too widely, which usually lowers a radical's barriers, and can remove them."], "reacting_bonds": {"mechanism_searched": "The radical binds to the reacting Si atom, and the bond parts. An attack on the bond's other atom is another step.", "site_and_mechanism": "directly", "bonds_to_form": ["Si81–C107"], "bonds_to_break": ["Si81–O78"]}, "outcome": "One saddle was found on the path.", "values": [{"quantity": "barrier", "definition": "The energy of the saddle less that of intermediate 1.", "eV": {"r²SCAN+rVV10": 2.64, "HSE06-D3(BJ)": 2.78, "rev-vdW-DF2": 2.32, "RPBE": 2.36, "ωB97M-V on a cluster": 2.75, "r²SCAN+rVV10 on a finer k-mesh": 2.64}, "agreement": "The slab's 3 methods with dispersion span 0.46 eV, or 17% of r²SCAN+rVV10's value.", "zero_point_term_to_add_eV": {"r²SCAN+rVV10": -0.05}}, {"quantity": "saddle's energy from the gas", "definition": "The energy of the saddle less that of the reactants apart. It's negative where the saddle lies below the gas's level.", "eV": {"r²SCAN+rVV10": 2.44, "HSE06-D3(BJ)": 2.65, "rev-vdW-DF2": 2.16, "RPBE": 2.49, "ωB97M-V on a cluster": 2.6, "r²SCAN+rVV10 on a finer k-mesh": 2.44}, "agreement": "The slab's 3 methods with dispersion agree on the sign, and span 0.49 eV, or 20% of r²SCAN+rVV10's value. RPBE, without dispersion, has the same sign as r²SCAN+rVV10.", "zero_point_term_to_add_eV": {"r²SCAN+rVV10": -0.04}}, {"quantity": "reverse barrier", "definition": "The energy of the saddle less that of the path's end.", "eV": {"r²SCAN+rVV10": 0.25, "HSE06-D3(BJ)": 0.38, "rev-vdW-DF2": 0.11, "RPBE": 0.28, "ωB97M-V on a cluster": 0.41, "r²SCAN+rVV10 on a finer k-mesh": 0.25}, "agreement": "The slab's 3 methods with dispersion span 0.27 eV, or 108% of r²SCAN+rVV10's value.", "zero_point_term_to_add_eV": {"r²SCAN+rVV10": -0.03}}, {"quantity": "largest rise", "definition": "Each method's own largest rise from one state to a later one, between the reactants and the products, among the states that it calculated. In r²SCAN+rVV10 it's from intermediate 1 to the saddle.", "eV": {"r²SCAN+rVV10": 2.64, "HSE06-D3(BJ)": 2.78, "rev-vdW-DF2": 2.32, "RPBE": 2.49, "ωB97M-V on a cluster": 2.75, "r²SCAN+rVV10 on a finer k-mesh": 2.64}, "agreement": "The slab's 3 methods with dispersion span 0.46 eV, or 17% of r²SCAN+rVV10's value.", "zero_point_term_to_add_eV": {"r²SCAN+rVV10": -0.05}}, {"quantity": "adsorption energy", "definition": "The energy of intermediate 1 less that of the reactants apart. It's negative where the gas binds, before it reacts. Only places near the reacting sites were searched.", "eV": {"r²SCAN+rVV10": -0.21, "HSE06-D3(BJ)": -0.14, "rev-vdW-DF2": -0.16, "RPBE": 0.13, "ωB97M-V on a cluster": -0.16, "r²SCAN+rVV10 on a finer k-mesh": -0.21}, "agreement": "The slab's 3 methods with dispersion agree on the sign, and span 0.07 eV, or 33% of r²SCAN+rVV10's value. RPBE, without dispersion, has the opposite sign to r²SCAN+rVV10.", "zero_point_term_to_add_eV": {"r²SCAN+rVV10": 0.01}}, {"quantity": "reaction energy", "definition": "The energy of the path's end less that of the reactants apart. It's negative where the step releases energy. The product is the minimum in which this path ends, and may not be the lowest.", "eV": {"r²SCAN+rVV10": 2.18, "HSE06-D3(BJ)": 2.27, "rev-vdW-DF2": 2.05, "RPBE": 2.21, "ωB97M-V on a cluster": 2.19, "r²SCAN+rVV10 on a finer k-mesh": 2.18}, "agreement": "The slab's 3 methods with dispersion agree on the sign, and span 0.22 eV, or 10% of r²SCAN+rVV10's value. RPBE, without dispersion, has the same sign as r²SCAN+rVV10.", "zero_point_term_to_add_eV": {"r²SCAN+rVV10": -0.01}}], "rate_constants": {"about": "log₁₀ of rates in s⁻¹ over one saddle at one site, by harmonic transition-state theory. Each takes its method's energies, and r²SCAN+rVV10's quantum vibrations of the atoms that the zero-point terms cover, with those under 50 cm⁻¹ raised to that. The spread is that of the methods with dispersion. It isn't the whole error, since tunnelling, other paths, anharmonic motion and the other atoms' entropy are left out. None is given where a barrier is too low for the theory, or from a molecule that the method binds by under 3kT. They haven't been checked against measurements, and aren't rates of growth or etching.", "tables": [{"of": "From the gas over the saddle. It's for a free site and an ideal gas at 1 Torr, and holds while adsorbed molecules mostly desorb again. None is given where they would mostly fill the site.", "rates": [{"celsius": 25, "log10_per_second": {"r²SCAN+rVV10": -39.6, "HSE06-D3(BJ)": -43.2, "rev-vdW-DF2": -35.0, "RPBE": -40.5, "ωB97M-V on a cluster": -42.3}, "spread_in_decades": 8.2}, {"celsius": 250, "log10_per_second": {"r²SCAN+rVV10": -21.8, "HSE06-D3(BJ)": -23.8, "rev-vdW-DF2": -19.1, "RPBE": -22.3, "ωB97M-V on a cluster": -23.4}, "spread_in_decades": 4.7}, {"celsius": 600, "log10_per_second": {"r²SCAN+rVV10": -12.1, "HSE06-D3(BJ)": -13.3, "rev-vdW-DF2": -10.5, "RPBE": -12.4, "ωB97M-V on a cluster": -13.0}, "spread_in_decades": 2.8}]}, {"of": "From intermediate 1 over the saddle. The molecule can desorb instead, so this doesn't rank gases by how readily they react.", "rates": [{"celsius": 25, "log10_per_second": {"r²SCAN+rVV10": -32.1, "HSE06-D3(BJ)": -34.5, "rev-vdW-DF2": -26.7, "RPBE": null, "ωB97M-V on a cluster": -34.0}, "spread_in_decades": 7.8}, {"celsius": 250, "log10_per_second": {"r²SCAN+rVV10": -13.3, "HSE06-D3(BJ)": null, "rev-vdW-DF2": -10.2, "RPBE": null, "ωB97M-V on a cluster": -14.4}}]}, {"of": "Backwards from the path's end over the saddle.", "rates": [{"celsius": 25, "log10_per_second": {"r²SCAN+rVV10": 8.4, "HSE06-D3(BJ)": 6.3, "rev-vdW-DF2": 10.8, "RPBE": 8.0, "ωB97M-V on a cluster": 5.8}, "spread_in_decades": 5.0}, {"celsius": 250, "log10_per_second": {"r²SCAN+rVV10": 10.1, "HSE06-D3(BJ)": 8.9, "rev-vdW-DF2": 11.5, "RPBE": 9.9, "ωB97M-V on a cluster": 8.6}, "spread_in_decades": 2.9}, {"celsius": 600, "log10_per_second": {"r²SCAN+rVV10": 11.0, "HSE06-D3(BJ)": 10.3, "rev-vdW-DF2": 11.8, "RPBE": 10.9, "ωB97M-V on a cluster": 10.1}, "spread_in_decades": 1.7}]}]}, "notes": ["Where two minima follow each other on the path, the saddle between them wasn't located. They can differ in conformation or in bonding.", "A separate search over sites and conformers found no product of this equation alone that lies more than 0.05 eV below this path's.", "HSE06-D3(BJ)'s values, and any that build on them, are less sure for the saddle, where r²SCAN+rVV10's gap is under 0.3 eV, since exact exchange on so few k-points can open a false gap."], "states": {"about": "All of these are r²SCAN+rVV10's, unless a key names another method. An atom's number is its place in the cell, and a bonded neighbour is any atom within about 1.3 times the sum of the covalent radii, which at a saddle can be a mere contact. Energies count from the surface before the step, with any arriving gas far away. An imaginary wavenumber is from DFT's curvature along a direction that the optimiser's model gave, so its size is roughly a lower limit. An atom's moment is that within its Voronoi cell. A slab's gap and edges are those of the whole thin slab at its k-points, surface states and underside included, so they aren't the material's own. Where a molecule has no bound empty level, its LUMO is a state of its box. The dipole is the whole cell's, and is positive where its positive end is on top. Bader's charges are from VASP's smooth valence density, in basins that critic2 found, and in tests lay up to 0.23 e from those of our DFT code (about 6% of Si's, and 10% of H's). ", "in_order": [{"state": "the surface before the step", "is": "a minimum", "lengths_Å": {"Si81–O78": 1.59}, "bonded_neighbours_Å": {"O78": "Si81 1.59, Si54 1.61", "Si81": "F101 1.57, F105 1.58, O78 1.59, O85 1.60"}, "bader_charges_e": {"O78": -1.63, "Si81": 3.28}, "gap_eV": {"r²SCAN+rVV10": 6.99, "HSE06-D3(BJ)": 8.18}, "band_edges_from_the_vacuum_eV": {"r²SCAN+rVV10": {"highest_filled": -9.26, "lowest_empty": -2.27}, "HSE06-D3(BJ)": {"highest_filled": -10.2, "lowest_empty": -2.02}}, "dipole_e_Å": -0.99, "angles_deg": {"Si81–O78–Si54": 168}}, {"state": "the arriving gas", "is": "a molecule of CF₃", "bonded_neighbours_Å": {"C107": "F108 1.32, F109 1.32, F110 1.32"}, "bader_charges_e": {"C107": 1.97}, "moments_muB": {"molecule": 1.0, "C107": 0.73}, "homo_lumo_gap_eV": {"r²SCAN+rVV10": 3.85, "HSE06-D3(BJ)": 4.78}}, {"state": "the path's start", "is": "a minimum", "energy_eV": -0.2, "lengths_Å": {"Si81–C107": 3.97, "Si81–O78": 1.59}}, {"state": "intermediate 1", "is": "a minimum", "energy_eV": -0.21, "lengths_Å": {"Si81–C107": 3.32, "Si81–O78": 1.59}, "bonded_neighbours_Å": {"O78": "Si81 1.59, Si54 1.61", "Si81": "F101 1.57, F105 1.58, O78 1.59, O85 1.60", "C107": "F109 1.32, F108 1.32, F110 1.32"}, "bader_charges_e": {"O78": -1.63, "Si81": 3.28, "C107": 1.96, "sum over the atoms from the gas": 0.0}, "moments_muB": {"cell": 1.0, "C107": 0.7}, "gap_eV": {"r²SCAN+rVV10": 3.68, "HSE06-D3(BJ)": 4.69}, "dipole_e_Å": -0.99}, {"state": "the saddle", "is": "a saddle", "energy_eV": 2.44, "lengths_Å": {"Si81–C107": 1.92, "Si81–O78": 2.07}, "angles_deg": {"O78–Si81–C107": 176}, "bonded_neighbours_Å": {"O78": "Si54 1.65, Si81 2.07", "Si81": "F101 1.58, F105 1.60, O85 1.62, O78 2.07, C107 1.92", "C107": "F109 1.35, F110 1.36, F108 1.36, Si81 1.92"}, "bader_charges_e": {"O78": -1.02, "Si81": 3.19, "C107": 1.27, "sum over the atoms from the gas": -0.71}, "moments_muB": {"cell": 1.0, "O78": 0.74}, "gap_eV": {"r²SCAN+rVV10": 0.28, "HSE06-D3(BJ)": 1.43}, "dipole_e_Å": -1.31}, {"state": "the path's end", "is": "a minimum", "energy_eV": 2.18, "lengths_Å": {"Si81–C107": 1.9, "Si81–O78": 2.97}, "bonded_neighbours_Å": {"O78": "Si54 1.65", "Si81": "F101 1.57, F105 1.58, O85 1.59, C107 1.90", "C107": "F109 1.34, F108 1.35, F110 1.36, Si81 1.90"}, "bader_charges_e": {"O78": -0.87, "Si81": 3.16, "C107": 1.25, "sum over the atoms from the gas": -0.72}, "moments_muB": {"cell": 1.0, "O78": 0.89}, "gap_eV": {"r²SCAN+rVV10": 1.97, "HSE06-D3(BJ)": 3.53}, "dipole_e_Å": -1.05}]}, "structures": {"about": "Positions in Å of the reacting groups and the atoms that hold them, with the vacuum along +z. The minima and saddles are r²SCAN+rVV10's. The slab is periodic in its plane, so two bonded atoms may be printed a cell apart.", "the path's start": "Si54 4.69 0.40 11.32; O78 5.86 0.64 12.40; Si81 7.02 0.53 13.48; O85 8.49 0.60 12.86; F101 6.85 1.69 14.53; F105 6.87 -0.84 14.25; C107 9.66 2.58 15.63; F108 10.82 3.19 15.70; F109 8.84 2.98 16.58; F110 9.81 1.26 15.66", "the saddle": "Si54 4.79 0.35 11.34; O78 6.04 0.69 12.37; Si81 7.29 0.47 13.99; O85 8.38 0.59 12.80; F101 6.48 1.73 14.50; F105 6.59 -0.96 14.14; C107 8.55 0.32 15.44; F108 9.37 1.40 15.47; F109 7.98 0.22 16.65; F110 9.35 -0.77 15.29", "the path's end": "Si54 4.69 0.31 11.31; O78 5.89 0.42 12.44; Si81 8.14 0.26 14.36; O85 8.65 0.56 12.89; F101 7.23 1.39 14.93; F105 7.37 -1.12 14.39; C107 9.66 0.08 15.50; F108 10.31 1.26 15.60; F109 9.37 -0.33 16.74; F110 10.54 -0.82 14.97"}, "run_times": ["search for the lowest product with the learned potential PET-MAD and D3(BJ), 2 runs (106 to 110 atoms): 309 to 373 s each on 16 vCPUs (AMD EPYC).", "relaxations with the learned potential PET-MAD and D3(BJ) (106 atoms): 180 s on 8 vCPUs (Intel Xeon).", "search for the step's paths with the learned potential PET-MAD and D3(BJ) (110 atoms): 3,999 s on 16 vCPUs (AMD EPYC).", "starts for a second search with the learned potential PET-MAD and D3(BJ) (110 atoms): 264 s on 8 vCPUs (Intel Xeon).", "searches for saddles and their ends with a learned potential, and not DFT (110 atoms): 171 s on one shared H100.", "single points on a second search's paths with the learned potential PET-MAD and D3(BJ) (110 atoms): 59 s on 4 vCPUs (Intel Xeon).", "first guesses at the step's saddles with the learned potential PET-MAD and D3(BJ) (110 atoms): 326 s on 16 vCPUs (AMD EPYC).", "relaxations with a learned potential, and not DFT (110 atoms): 40 s on one shared H100.", "checks of the proposed structures with the learned potential PET-MAD and D3(BJ) (110 atoms): 21 s on 8 vCPUs (AMD EPYC).", "search for open lines to the bond with the learned potential PET-MAD and D3(BJ) (110 atoms): 838 s on 16 vCPUs (Intel Xeon).", "search for an intact product with the learned potential PET-MAD and D3(BJ) (110 atoms): 445 s on 16 vCPUs (Intel Xeon).", "single points of a molecule or a capped cluster in HSE06-D3(BJ), ωB97M-V, r²SCAN+rVV10, in a triple-zeta basis, in PySCF, 5 runs (4 to 14 atoms): 56 to 292 s each on 8 vCPUs (AMD EPYC)."]}